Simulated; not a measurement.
{"formula": "ZrNbRu2", "space_group": "P4/mmm", "property": "relaxed structure and formation energy", "method": {"name": "r²SCAN", "program": "dft", "known_error": "On alloys and other crystals with few anions or none in our tests, it missed measured formation enthalpies by 0.05 eV per atom and volumes by 1.5% on average. Its competing phases and elements may have used any of our builds. Put on one zero, their energies agreed within 0.13 meV per atom in nine of ten, but about one magnetic run in fifty ended in another state."}, "notes": ["A learned potential took the relaxation's first steps, and DFT finished it. No distortion of lower symmetry was looked for, except any that an order of spins or orbitals brings, so the crystal may be unstable against one.", "The hull is built from a list of measured and predicted phases of these elements, in the same method. Most of those were relaxed by a learned potential and then loosely by DFT, which in a few left the potential's cell as it was.", "In our tests the cohesive energies of 22 transition metals missed by 0.4 eV per atom on average, and a compound carries its elements' errors in proportion.", "The states at the Fermi level are averaged over about 0.1 eV.", "The formation energy is relative to ω-Zr (lower in r²SCAN than its usual form), bcc Nb and hcp Ru."], "caution": "Some of these results are doubtful; see the notes after them.", "values": {"formation_energy_eV_per_atom": -0.458, "energy_above_hull_meV_per_atom": 56, "cohesive_energy_eV_per_atom": 6.64, "band_gap_eV": 0.0, "states_at_fermi_level_per_eV_per_atom": 0.73, "unenhanced_sommerfeld_coefficient_mJ_per_K2_per_mol_of_atoms": 1.72, "density_g_per_cm3": 9.71, "volume_Å3_per_atom": 16.52, "magnetic_order": "ferromagnetic", "kind_of_order_is_decided_in_this_method": false, "net_moment_μB_per_formula_unit": 0.35, "dimensions_of_bonding": 3, "is_polar": false, "nearest_neighbours_Å": {"Nb–Ru": 2.75, "Zr–Ru": 2.81}, "neighbours": {"Zr": "8 Ru at 2.81 Å, 4 Zr at 3.19 Å and 2 Nb at 3.25 Å", "Nb": "8 Ru at 2.75 Å, 4 Nb at 3.19 Å and 2 Zr at 3.25 Å", "Ru": "4 Nb at 2.75 Å, 4 Zr at 2.81 Å and 5 Ru (1 at 3.13 and 4 at 3.19 Å)"}, "lowest_mixture_of_other_formulas": [{"formula": "NbRu", "space_group": "Immm", "share_of_atoms": 0.5, "formation_energy_eV_per_atom": -0.309, "structure_is_by_analogy": true}, {"formula": "ZrRu", "space_group": "Pm-3m", "share_of_atoms": 0.5, "formation_energy_eV_per_atom": -0.72, "structure_is_from": "the Materials Project"}], "energy_above_that_mixture_meV_per_atom": 56}, "structure": {"cell": {"a": 3.188, "c": 6.501}, "sites": [["Zr", "1a", 0, 0, 0], ["Nb", "1b", 0, 0, 0.5], ["Ru", "2h", 0.5, 0.5, 0.2591]], "relaxed_in": "r²SCAN", "before_relaxation": {"source": "a calculated one from the Alexandria database", "space_group": "P4/mmm", "cell": {"a": 3.169, "c": 6.698}, "sites": [["Zr", "1a", 0, 0, 0], ["Nb", "1b", 0, 0, 0.5], ["Ru", "2h", 0.5, 0.5, 0.2595]]}}, "notes_on_the_results": {"notes": ["Another structure of this formula, one built by analogy with a form of ZrNbTc₂, in space group Fm-3m, lies 6 meV per atom above the crystal.", "The magnetic order is undecided, since the lowest states are too close to rank with confidence. DFT often gives a metal weak moments that the real one lacks, so this one's may not be real."]}, "run_times": {"relaxation_and_ground_state": ["The learned potential PET-MAD, first guess at the structure, which DFT may not use (4 atoms): 12 s on 4 vCPUs (AMD EPYC).", "r²SCAN single point, 15 runs: from 5 s (4 atoms, 128 k-points, spin-polarised) to 33 s (8 atoms, 256 k-points, spin-polarised, light settings) on 4 vCPUs (AMD EPYC), summing to 4.1 min.", "r²SCAN single point (8 atoms, 1,620 k-points, spin-polarised): 25 s on 16 vCPUs (AMD EPYC).", "r²SCAN relaxation (4 atoms, 512 k-points, spin-polarised, 5 steps): 16 s on 4 vCPUs (AMD EPYC).", "r²SCAN relaxation, 4 runs (spin-polarised): from 9 s (4 atoms, 3,150 k-points, 5 steps) to 2.7 min (8 atoms, 1,620 k-points, 9 steps) on 16 vCPUs (AMD EPYC), summing to 5.2 min.", "r²SCAN single point with band energies (4 atoms, 3,240 k-points, bands at 288 k-points, spin-polarised): 11 s on 16 vCPUs (AMD EPYC).", "Together these used 1.9 vCPU-hours."]}}